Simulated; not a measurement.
{"material": "amorphous Hf₇₇Al₂₃ oxide", "family": "amorphous high-κ oxides", "design": {"base": "Hf", "second": "Al", "second_percent": 23, "third": null, "third_percent": 0, "fourth": null, "fourth_percent": 0, "nitrogen": 0}, "nominal_atomic_percent": {"Al": 7.97, "Hf": 26.69, "O": 65.34}, "method": "One cell of this glass, which learned potentials quenched from the melt and DFT then relaxed. One cell's values scatter about the glass's. Springs kept the hot anions from pairing. So fast a quench leaves more disorder than a real glass has, and the composition may really crystallise or unmix. VASP then calculated the cells in r²SCAN+rVV10 at one k-point, without spin. A cell counts as relaxed if no force is over 0.15 eV/Å. A learned potential proposes how the ions follow a strain or a field, and directions in which it slides are pinned. That can leave one cell's modulus a fifth too high. The moduli are Voigt's averages, an upper bound. Neighbours are counted within 1.32 times the cation's usual distance to its three nearest anions, and their means are over the cations. The mean bond length averages each kind of bond's median. The formation energy is from the elements' crystals and molecules, whose runs had their own cutoff and k-meshes, with no correction. The electrons' responses are plain r²SCAN's. The spectrum is of independent electrons on a finer mesh, with the empty bands raised by HSE06's shift. Tauc's line is fitted where α is 30,000 to 200,000 per cm, and no gap is given where it ends well below the cells' lowest transitions. The index is at 633 nm, from ε∞ in a finite field, with that spectrum's dispersion.", "check_against_measurements": {"summary": "Against measurements on dense films and bulk glasses of oxides and oxynitrides, this method's mean error, and its root-mean-square error in a change, were: density 1% low and 5% (45 cases); Young's modulus 18% low and 21% (29 cases); index 1% high and 3% (34 cases); dielectric constant κ 3% low and 37% (76 cases); Tauc gap 13% low and 23% (31 cases, and 1 with no value). Over amorphous materials of all sorts, they were 1% high and 2% for 50 bond lengths, and 1% high and 13% for 53 coordination numbers. No formation energy or thermal conductivity was compared.", "properties": {"density": {"bar": "met", "least_change_taken_as_resolved": "12%"}, "Young's modulus": {"bar": "missed, with an error in a change of 21% (23% among films), against a bar of 11% and 64% for predicting no change", "least_change_taken_as_resolved": "26%"}, "refractive index": {"bar": "missed, with an error in a change of 4.1% among films, against a bar of 3.5% and 19% for predicting no change", "least_change_taken_as_resolved": "7%"}, "dielectric constant κ": {"bar": "missed, with an error in a change of 37% (45% among films), against a bar of 15% and 90% for predicting no change", "least_change_taken_as_resolved": "57%"}, "Tauc gap": {"bar": "missed, with an error in a change of 23%, against a bar of 9% and 39% for predicting no change", "least_change_taken_as_resolved": "26%"}, "mean bond length": {"bar": "missed, with an error in a change of 2.7% among films, against a bar of 2% and 22% for predicting no change", "least_change_taken_as_resolved": "4%"}, "mean coordination number": {"bar": "missed, with an error in a change of 13% (15% among films), against a bar of 10% and 69% for predicting no change", "least_change_taken_as_resolved": "17%"}}}, "atoms_in_the_cell": {"Al": 8, "Hf": 27, "O": 66}, "density_g_per_cm3": 7.994, "youngs_modulus_gpa": 153.207, "mean_coordination": 5.943, "mean_bond_length_angstrom": 2.058, "formation_energy_ev_per_atom": -3.6, "bulk_modulus_gpa": 140.529, "shear_modulus_gpa": 58.108, "failures": [], "structure_from_the_learned_potential": {"cubic_cell_side_angstrom": 10.845, "positions_angstrom": {"Al": [[5.089, 10.443, 2.788], [6.305, 5.78, 4.356], [9.479, 4.794, 3.59], [4.478, 1.887, 8.742], [6.231, 10.007, 5.608], [7.036, 5.426, 1.917], [7.929, 0.387, 1.16], [6.76, 10.438, 9.222]], "Hf": [[0.827, 7.596, 3.676], [8.852, 10.385, 7.189], [8.42, 8.297, 0.702], [1.729, 2.693, 7.782], [0.303, 5.089, 1.06], [8.76, 7.419, 5.795], [9.915, 7.022, 8.931], [8.948, 10.439, 3.968], [2.03, 10.627, 2.53], [3.388, 2.87, 2.59], [5.805, 2.501, 0.598], [1.327, 8.473, 0.034], [3.556, 8.487, 5.157], [1.787, 1.778, 10.711], [6.918, 2.456, 4.215], [4.048, 4.801, 9.99], [4.066, 10.441, 10.634], [3.476, 0.908, 5.474], [3.915, 3.981, 5.592], [1.793, 6.51, 7.371], [4.414, 7.592, 9.012], [7.356, 5.288, 9.404], [9.217, 4.301, 6.823], [10.266, 2.19, 2.137], [3.573, 5.97, 2.034], [0.382, 1.815, 5.138], [9.406, 2.104, 9.88]], "O": [[9.516, 4.114, 1.914], [0.005, 3.066, 6.75], [2.33, 2.493, 4.548], [5.297, 3.286, 9.458], [7.028, 7.145, 5.079], [5.549, 5.85, 8.845], [8.585, 0.65, 8.786], [3.829, 0.813, 3.358], [10.358, 3.227, 4.04], [6.871, 4.56, 0.399], [3.784, 2.357, 7.182], [9.42, 8.525, 7.496], [5.287, 9.232, 4.117], [7.68, 9.973, 10.651], [9.449, 5.598, 5.191], [2.051, 4.348, 1.8], [2.921, 6.11, 8.982], [5.054, 2.314, 5.114], [5.465, 9.212, 9.574], [0.147, 3.057, 0.307], [4.519, 10.225, 6.208], [7.691, 1.99, 0.22], [3.756, 7.689, 7.056], [8.594, 3.683, 8.779], [0.956, 8.954, 2.193], [0.464, 1.703, 9.078], [2.371, 9.981, 4.543], [3.065, 8.817, 9.916], [2.51, 3.424, 9.577], [3.003, 7.351, 3.475], [1.58, 1.765, 2.007], [1.609, 7.487, 5.581], [8.138, 6.755, 1.847], [3.814, 9.736, 1.72], [10.784, 5.983, 2.965], [4.311, 4.114, 1.034], [5.604, 0.859, 9.661], [10.168, 8.389, 10.674], [7.962, 3.179, 5.782], [7.972, 9.399, 5.488], [1.796, 10.58, 0.377], [8.427, 1.477, 2.896], [0.95, 7.772, 8.858], [10.802, 5.751, 7.539], [9.675, 0.597, 5.744], [2.38, 4.555, 6.826], [4.335, 6.57, 0.218], [1.696, 1.032, 6.539], [8.38, 9.736, 2.21], [5.673, 2.804, 2.597], [1.695, 6.74, 0.959], [6.082, 0.354, 1.523], [6.844, 10.261, 7.424], [5.446, 5.093, 5.684], [7.928, 7.131, 9.909], [3.802, 1.655, 0.726], [5.573, 6.072, 2.743], [9.998, 8.491, 4.405], [8.308, 6.038, 7.59], [3.087, 0.886, 9.238], [6.885, 0.451, 4.523], [0.035, 0.503, 3.491], [9.762, 0.837, 0.706], [3.651, 4.564, 3.706], [7.549, 4.64, 3.525], [10.164, 5.606, 10.284]]}}, "structure_relaxed_by_dft": {"cubic_cell_side_angstrom": 10.816, "positions_angstrom": {"Al": [[5.068, 10.401, 2.766], [6.283, 5.77, 4.355], [9.453, 4.782, 3.577], [4.478, 1.885, 8.705], [6.218, 9.964, 5.592], [7.022, 5.394, 1.914], [7.913, 0.383, 1.176], [6.763, 10.427, 9.195]], "Hf": [[0.832, 7.566, 3.659], [8.824, 10.352, 7.163], [8.382, 8.272, 0.703], [1.727, 2.67, 7.768], [0.293, 5.075, 1.044], [8.741, 7.392, 5.797], [9.888, 7.018, 8.914], [8.936, 10.398, 3.966], [2.013, 10.605, 2.525], [3.379, 2.862, 2.571], [5.793, 2.497, 0.591], [1.329, 8.464, 0.04], [3.54, 8.461, 5.154], [1.78, 1.78, 10.685], [6.895, 2.446, 4.2], [4.037, 4.794, 9.963], [4.061, 10.419, 10.597], [3.47, 0.898, 5.452], [3.885, 3.967, 5.574], [1.794, 6.502, 7.359], [4.418, 7.578, 9.001], [7.351, 5.274, 9.371], [9.201, 4.287, 6.806], [10.229, 2.185, 2.128], [3.568, 5.961, 2.023], [0.38, 1.812, 5.122], [9.372, 2.093, 9.849]], "O": [[9.472, 4.105, 1.904], [0.011, 3.066, 6.732], [2.325, 2.481, 4.532], [5.282, 3.281, 9.424], [6.994, 7.132, 5.095], [5.537, 5.831, 8.829], [8.523, 0.633, 8.769], [3.821, 0.806, 3.334], [10.321, 3.22, 4.023], [6.853, 4.545, 0.39], [3.782, 2.355, 7.151], [9.416, 8.506, 7.479], [5.271, 9.207, 4.099], [7.659, 9.951, 10.633], [9.421, 5.583, 5.171], [2.039, 4.31, 1.75], [2.911, 6.102, 8.973], [5.033, 2.312, 5.079], [5.462, 9.2, 9.552], [0.12, 3.046, 0.298], [4.505, 10.185, 6.193], [7.687, 1.992, 0.233], [3.748, 7.665, 7.045], [8.561, 3.652, 8.736], [0.954, 8.927, 2.185], [0.455, 1.685, 9.054], [2.361, 9.966, 4.531], [3.062, 8.797, 9.887], [2.505, 3.412, 9.551], [3.001, 7.339, 3.46], [1.572, 1.764, 1.997], [1.614, 7.472, 5.563], [8.125, 6.723, 1.851], [3.796, 9.704, 1.701], [10.763, 5.952, 2.955], [4.306, 4.114, 1.035], [5.596, 0.869, 9.638], [10.142, 8.347, 10.665], [7.942, 3.17, 5.768], [7.965, 9.365, 5.483], [1.793, 10.559, 0.374], [8.393, 1.461, 2.876], [0.956, 7.759, 8.845], [10.768, 5.756, 7.503], [9.656, 0.594, 5.729], [2.368, 4.544, 6.821], [4.34, 6.574, 0.218], [1.694, 1.029, 6.516], [8.352, 9.696, 2.216], [5.661, 2.801, 2.583], [1.69, 6.72, 0.964], [6.062, 0.354, 1.514], [6.812, 10.223, 7.399], [5.413, 5.086, 5.677], [7.894, 7.13, 9.874], [3.792, 1.657, 0.718], [5.562, 6.055, 2.739], [9.983, 8.466, 4.397], [8.29, 6.031, 7.572], [3.08, 0.894, 9.199], [6.886, 0.448, 4.536], [0.04, 0.507, 3.474], [9.738, 0.816, 0.702], [3.624, 4.557, 3.686], [7.523, 4.623, 3.528], [10.091, 5.555, 10.236]]}}, "run_times": ["melt and quench on the learned potential PET-MAD-S 1.6 (with VASP's single points, to correct its pressure), 6 runs (98 to 101 atoms): 4,718 to 7,841 s each on 4 vCPUs (AMD EPYC).", "r²SCAN+rVV10 relaxation in VASP, 6 runs (98 to 101 atoms): 284 to 434 s each on 16 vCPUs (AMD EPYC, Intel Xeon).", "r²SCAN response to a field in VASP, 4 runs (101 atoms): 758 to 2,336 s each on 16 vCPUs (AMD EPYC, Intel Xeon).", "r²SCAN+rVV10 force constants in VASP, 4 runs (101 atoms): 535 to 995 s each on 16 vCPUs (AMD EPYC, Intel Xeon).", "r²SCAN+rVV10 elastic constants in VASP, 6 runs (98 to 101 atoms): 769 to 1,351 s each on 16 vCPUs (AMD EPYC, Intel Xeon).", "HSE06 levels in VASP, 4 runs (101 atoms): 175 to 377 s each on 16 vCPUs (AMD EPYC, Intel Xeon).", "r²SCAN optical spectrum in VASP, 4 runs (101 atoms): 574 to 747 s each on 16 vCPUs (AMD EPYC, Intel Xeon)."]}